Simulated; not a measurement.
{"formula": "V6GeSb", "space_group": "Pm-3", "property": "surface energy and work function", "of": {"face": "(1 1 1)", "termination": "half a plane of Ge, with 3 V at 0.72 Å beneath it as cut"}, "method": {"name": "r²SCAN on a slab", "program": "dft", "known_error": "In our r²SCAN tests, work functions were 0.2 eV too low on average and up to 0.7 (37 faces of 16 crystals), and five elements' mean surface energies within 21% of measurement; compounds' are untested."}, "notes": ["The surface stress is rough: in our test on one face of a metal, it went from 0.8 to 1.9 N/m with the mesh and the thickness.", "The cut leaves half of one plane on each side, and a face that ends in a whole plane can have very different values.", "The cut breaks 37.2 V–V (2.50 to 2.96 Å), 14.9 V–Ge (2.68 Å) and 14.9 V–Sb (2.72 Å) bonds per nm², for the two new faces together.", "The slab is bare and stoichiometric. A learned potential (PET-OMat) chose its cut and starting positions, from which r²SCAN relaxed it. A reconstruction may have been missed, and no other thickness was tried.", "The values leave out spin–orbit coupling."], "values": {"surface_energy_J_per_m2": 2.27, "work_function_eV": 4.04, "tensile_surface_stress_averaged_over_directions_N_per_m": 0.7, "outer_atoms_move_out_from_slab_middle_A": {"Ge": -0.3}}, "structure": {"cell": {"a": 4.826}, "sites": [["V", "6f", 0.2405, 0, 0.5], ["Ge", "1a", 0, 0, 0], ["Sb", "1b", 0.5, 0.5, 0.5]], "relaxed_in": "r²SCAN", "starting_structure": "a calculated one, made by putting other elements into a structure from the Materials Project or the Crystallography Open Database and relaxing it with the learned potential PET-OMat", "slab": {"atoms": 64, "thickness_A": 11.1, "surface_cell": {"a": 6.82, "b": 11.82, "gamma": 90.0}}}, "ground_state": {"method": "r²SCAN", "program": "dft", "energy_above_hull_meV_per_atom": 16, "magnetic_order": "none"}, "notes_on_the_results": {"notes": ["Another cut of this face gives 2.3 J/m², as the mean of its two sides."]}, "run_times": {"this_property": ["The learned potential PET-OMat, first guess at the structure, which DFT may not use (8 atoms): 10 s on 4 vCPUs (Intel Xeon).", "The learned potential PET-OMat, screening and relaxations of candidate slabs, 3 runs (at most 112 atoms): from 49 s (1 face) to 2.2 min (9 faces) on 16 vCPUs, summing to 3.9 min.", "r²SCAN relaxation in a fixed cell, 7 runs (cell with vacuum): from 36 s (32 atoms, 36 k-points, 5 steps) to 4.1 min (64 atoms, 24 k-points, 7 steps) on 16 vCPUs (AMD EPYC), summing to 14 min.", "r²SCAN single point, 11 runs: from 18 s (16 atoms, 896 k-points) to 1.8 min (64 atoms, 48 k-points, cell with vacuum) on 16 vCPUs, summing to 11 min.", "r²SCAN single point, 3 runs (8 atoms): from 38 s (1,536 k-points) to 72 s (1,824 k-points) on 4 vCPUs (Intel Xeon), summing to 2.7 min.", "Together these used 7.7 vCPU-hours.", "These runs were for 7 cuts of its faces together."]}}